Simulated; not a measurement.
{"material": "amorphous Ti₀.₉Zn₀.₁O₁.₃₈N₀.₃₅ on GaN", "family": "amorphous insulators on GaN and silicon carbide", "design": {"channel": "GaN", "host": "Ti", "guest": "Zn", "share": 0.1, "nitrogen": 0.2}, "what": "one periodic stack of amorphous Ti₀.₉Zn₀.₁O₁.₃₈N₀.₃₅ and GaN(0001), with two interfaces", "formula": "Ga120Ti38Zn4H18N136O65", "method": "Quenched from the melt with the learned potential PET-MAD, and partly relaxed in r²SCAN with the channel's inner planes held. The barriers use this stack's line-up, HSE06 edges for the channel, and dielectric-dependent PBE0 edges for the vibrating glass. The channel is two mirrored halves, whose backs are capped with hydrogen and face each other across a gap.", "check_against_measurements": {"summary": "Barriers for holes were compared with 18 photoemission values from three groups, mostly of simple oxides on GaN. A change of insulator within one group's values was 0.63 eV off, against 1.03 eV for predicting no change, but among the metal oxides alone it was hardly better than predicting no change. Barriers for electrons failed the same check (1.6 eV off, no better than no change), and oxynitrides, the interface's own dipole and the other properties are unchecked.", "properties": {"barrier for holes": {"bar": "missed, with an error in a change of 0.63 eV, where 0.5 was allowed and predicting no change gives 1.03", "least_change_taken_as_resolved": "0.65 eV"}}, "failed": {"barrier for electrons": "an error in a change of 1.63 eV, against a bar of 0.50 and 1.60 for predicting no change"}}, "known_limit": "Against 12 measured cases on GaN and SiC, ten of this method's conduction edges were within about 0.8 eV, as often high as low. MgO's was about 3 eV too low, and that of an oxide of Al and Ti 1.5 eV too high. So a change in the barrier for electrons between insulators was no better than predicting none.", "caveats": ["By our own rule, a cell is partly crystallised if its cations' strongest Bragg peak is over half a perfect crystal's. Glassy ones have 0.15 to 0.4 of it, and some lie between.", "The hybrid's gaps of these glasses can miss those of real films by about 2 eV either way. Silica's is 9.9 eV against a measured 8.9 (Afanas'ev and Stesmans, 2000), and MgO's barriers on GaN are 2.3 eV for holes and 0.1 for electrons, against a measured 1.2 and 2.8 (Supardan and colleagues, 2019)."], "against_photoemission": "This very pair wasn't compared. In the check's TiO₂ on GaN, the insulator's conduction edge over the channel's valence edge is 0.53 eV above one group's measured value, and the barrier for holes is 0.34 eV above one group's measured value. Nitrogen moves the valence edge, and this design may miss by another amount.", "quench_ps": 13.8, "partly_crystallised": false, "strongest_bragg_peak_of_the_cations": 0.241, "barriers_ev": {"electrons": 0.059, "holes": 0.203}, "r2scan_gap_at_one_k_point_ev": 2.021, "largest_force_left_ev_angstrom": 0.098, "structure_from_learned_potential": {"lattice_angstrom": [[9.567, 5.524, 0.0], [-9.567, 5.524, 0.0], [0.0, 0.0, 45.629]], "sites_fractional": [["Ga", 0.9961, 0.4995, 0.6147], ["Ga", 0.1629, 0.832, 0.6117], ["Ga", 0.993, 0.9985, 0.613], ["Ga", 0.1606, 0.3328, 0.6153], ["Ga", 0.33, 0.6677, 0.6142], ["Ga", 0.3289, 0.1666, 0.6169], ["Ga", 0.4944, 0.4971, 0.6149], ["Ga", 0.6604, 0.833, 0.6149], ["Ga", 0.4989, 0.0014, 0.6136], ["Ga", 0.6629, 0.3321, 0.6149], ["Ga", 0.8302, 0.666, 0.6148], ["Ga", 0.8293, 0.1676, 0.6161], ["N", 0.1622, 0.6634, 0.5998], ["N", 0.3307, 0.0018, 0.6005], ["N", 0.1612, 0.1664, 0.6013], ["N", 0.3274, 0.4991, 0.601], ["N", 0.4962, 0.8327, 0.6], ["N", 0.4967, 0.3314, 0.601], ["N", 0.6621, 0.6653, 0.6015], ["N", 0.8256, 0.0014, 0.6005], ["N", 0.6661, 0.1684, 0.6001], ["N", 0.8302, 0.5003, 0.6011], ["N", 0.9949, 0.8321, 0.6], ["N", 0.9958, 0.3327, 0.6014], ["Ga", 0.1663, 0.6657, 0.5575], ["Ga", 0.3337, 0.0012, 0.5579], ["Ga", 0.1667, 0.167, 0.5583], ["Ga", 0.3325, 0.4998, 0.5582], ["Ga", 0.4997, 0.8333, 0.5577], ["Ga", 0.4996, 0.3326, 0.5584], ["Ga", 0.666, 0.6664, 0.5583], ["Ga", 0.8317, 0.0006, 0.558], ["Ga", 0.6672, 0.1672, 0.5579], ["Ga", 0.8329, 0.4999, 0.5582], ["Ga", 0.999, 0.8329, 0.5574], ["Ga", 0.9994, 0.3329, 0.5583], ["N", 0.0, 0.5, 0.544], ["N", 0.1667, 0.8333, 0.544], ["N", 0.0, 0.0, 0.544], ["N", 0.1667, 0.3333, 0.544], ["N", 0.3333, 0.6667, 0.544], ["N", 0.3333, 0.1667, 0.544], ["N", 0.5, 0.5, 0.544], ["N", 0.6667, 0.8333, 0.544], ["N", 0.5, 0.0, 0.544], ["N", 0.6667, 0.3333, 0.544], ["N", 0.8333, 0.6667, 0.544], ["N", 0.8333, 0.1667, 0.544], ["Ga", 0.0, 0.5, 0.5011], ["Ga", 0.1667, 0.8333, 0.5011], ["Ga", 0.0, 0.0, 0.5011], ["Ga", 0.1667, 0.3333, 0.5011], ["Ga", 0.3333, 0.6667, 0.5011], ["Ga", 0.3333, 0.1667, 0.5011], ["Ga", 0.5, 0.5, 0.5011], ["Ga", 0.6667, 0.8333, 0.5011], ["Ga", 0.5, 0.0, 0.5011], ["Ga", 0.6667, 0.3333, 0.5011], ["Ga", 0.8333, 0.6667, 0.5011], ["Ga", 0.8333, 0.1667, 0.5011], ["N", 0.1667, 0.6667, 0.487], ["N", 0.3333, 1.0, 0.487], ["N", 0.1667, 0.1667, 0.487], ["N", 0.3333, 0.5, 0.487], ["N", 0.5, 0.8333, 0.487], ["N", 0.5, 0.3333, 0.487], ["N", 0.6667, 0.6667, 0.487], ["N", 0.8333, 1.0, 0.487], ["N", 0.6667, 0.1667, 0.487], ["N", 0.8333, 0.5, 0.487], ["N", 0.0, 0.8333, 0.487], ["N", 1.0, 0.3333, 0.487], ["Ga", 0.1667, 0.6667, 0.4442], ["Ga", 0.3333, 1.0, 0.4442], ["Ga", 0.1667, 0.1667, 0.4442], ["Ga", 0.3333, 0.5, 0.4442], ["Ga", 0.5, 0.8333, 0.4442], ["Ga", 0.5, 0.3333, 0.4442], ["Ga", 0.6667, 0.6667, 0.4442], ["Ga", 0.8333, 1.0, 0.4442], ["Ga", 0.6667, 0.1667, 0.4442], ["Ga", 0.8333, 0.5, 0.4442], ["Ga", 0.0, 0.8333, 0.4442], ["Ga", 1.0, 0.3333, 0.4442], ["N", 0.0, 0.5, 0.4301], ["N", 0.1667, 0.8333, 0.4301], ["N", 0.0, 0.0, 0.4301], ["N", 0.1667, 0.3333, 0.4301], ["N", 0.3333, 0.6667, 0.4301], ["N", 0.3333, 0.1667, 0.4301], ["N", 0.5, 0.5, 0.4301], ["N", 0.6667, 0.8333, 0.4301], ["N", 0.5, 0.0, 0.4301], ["N", 0.6667, 0.3333, 0.4301], ["N", 0.8333, 0.6667, 0.4301], ["N", 0.8333, 0.1667, 0.4301], ["Ga", 0.0, 0.5, 0.3872], ["Ga", 0.1667, 0.8333, 0.3872], ["Ga", 0.0, 0.0, 0.3872], ["Ga", 0.1667, 0.3333, 0.3872], ["Ga", 0.3333, 0.6667, 0.3872], ["Ga", 0.3333, 0.1667, 0.3872], ["Ga", 0.5, 0.5, 0.3872], ["Ga", 0.6667, 0.8333, 0.3872], ["Ga", 0.5, 0.0, 0.3872], ["Ga", 0.6667, 0.3333, 0.3872], ["Ga", 0.8333, 0.6667, 0.3872], ["Ga", 0.8333, 0.1667, 0.3872], ["N", 0.1667, 0.6667, 0.3732], ["N", 0.3333, 1.0, 0.3732], ["N", 0.1667, 0.1667, 0.3732], ["N", 0.3333, 0.5, 0.3732], ["N", 0.5, 0.8333, 0.3732], ["N", 0.5, 0.3333, 0.3732], ["N", 0.6667, 0.6667, 0.3732], ["N", 0.8333, 1.0, 0.3732], ["N", 0.6667, 0.1667, 0.3732], ["N", 0.8333, 0.5, 0.3732], ["N", 0.0, 0.8333, 0.3732], ["N", 1.0, 0.3333, 0.3732], ["H", 0.3333, 1.0, 0.3508], ["H", 0.1667, 0.1667, 0.3508], ["H", 0.3333, 0.5, 0.3508], ["H", 0.5, 0.8333, 0.3508], ["H", 0.6667, 0.6667, 0.3508], ["H", 0.6667, 0.1667, 0.3508], ["H", 0.8333, 0.5, 0.3508], ["H", 0.0, 0.8333, 0.3508], ["H", 1.0, 0.3333, 0.3508], ["Ga", 0.0056, 0.5019, 0.9999], ["Ga", 0.1697, 0.8362, 0.998], ["Ga", 0.0033, 0.002, 0.0008], ["Ga", 0.1699, 0.3356, 0.001], ["Ga", 0.3413, 0.6653, 0.9961], ["Ga", 0.3356, 0.17, 0.9994], ["Ga", 0.5026, 0.5004, 0.0035], ["Ga", 0.6715, 0.84, 0.0012], ["Ga", 0.499, 0.0002, 0.9994], ["Ga", 0.6703, 0.3382, 0.9996], ["Ga", 0.8391, 0.6704, 0.0009], ["Ga", 0.8391, 0.1715, 0.0], ["N", 0.175, 0.6707, 0.0116], ["N", 0.3345, 0.0022, 0.0138], ["N", 0.1688, 0.168, 0.0144], ["N", 0.335, 0.502, 0.0147], ["N", 0.5013, 0.8344, 0.0136], ["N", 0.5027, 0.3323, 0.0148], ["N", 0.672, 0.6724, 0.014], ["N", 0.8383, 0.0052, 0.0146], ["N", 0.6688, 0.1681, 0.0123], ["N", 0.8392, 0.5031, 0.0142], ["N", 0.0049, 0.8361, 0.0144], ["N", 0.0027, 0.3354, 0.0149], ["Ga", 0.1687, 0.6678, 0.0555], ["Ga", 0.3331, 0.0001, 0.0564], ["Ga", 0.1672, 0.1668, 0.0569], ["Ga", 0.3329, 0.5009, 0.0571], ["Ga", 0.4992, 0.8329, 0.0564], ["Ga", 0.5, 0.332, 0.0572], ["Ga", 0.6681, 0.6681, 0.0572], ["Ga", 0.8344, 0.0011, 0.0572], ["Ga", 0.6668, 0.1666, 0.0562], ["Ga", 0.8344, 0.5002, 0.0568], ["Ga", 0.0014, 0.8339, 0.0569], ["Ga", 0.0003, 0.3335, 0.0572], ["N", 0.0, 0.5, 0.0709], ["N", 0.1667, 0.8333, 0.0709], ["N", 0.0, 0.0, 0.0709], ["N", 0.1667, 0.3333, 0.0709], ["N", 0.3333, 0.6667, 0.0709], ["N", 0.3333, 0.1667, 0.0709], ["N", 0.5, 0.5, 0.0709], ["N", 0.6667, 0.8333, 0.0709], ["N", 0.5, 0.0, 0.0709], ["N", 0.6667, 0.3333, 0.0709], ["N", 0.8333, 0.6667, 0.0709], ["N", 0.8333, 0.1667, 0.0709], ["Ga", 0.0, 0.5, 0.1138], ["Ga", 0.1667, 0.8333, 0.1138], ["Ga", 0.0, 0.0, 0.1138], ["Ga", 0.1667, 0.3333, 0.1138], ["Ga", 0.3333, 0.6667, 0.1138], ["Ga", 0.3333, 0.1667, 0.1138], ["Ga", 0.5, 0.5, 0.1138], ["Ga", 0.6667, 0.8333, 0.1138], ["Ga", 0.5, 0.0, 0.1138], ["Ga", 0.6667, 0.3333, 0.1138], ["Ga", 0.8333, 0.6667, 0.1138], ["Ga", 0.8333, 0.1667, 0.1138], ["N", 0.1667, 0.6667, 0.1279], ["N", 0.3333, 1.0, 0.1279], ["N", 0.1667, 0.1667, 0.1279], ["N", 0.3333, 0.5, 0.1279], ["N", 0.5, 0.8333, 0.1279], ["N", 0.5, 0.3333, 0.1279], ["N", 0.6667, 0.6667, 0.1279], ["N", 0.8333, 1.0, 0.1279], ["N", 0.6667, 0.1667, 0.1279], ["N", 0.8333, 0.5, 0.1279], ["N", 0.0, 0.8333, 0.1279], ["N", 1.0, 0.3333, 0.1279], ["Ga", 0.1667, 0.6667, 0.1708], ["Ga", 0.3333, 1.0, 0.1708], ["Ga", 0.1667, 0.1667, 0.1708], ["Ga", 0.3333, 0.5, 0.1708], ["Ga", 0.5, 0.8333, 0.1708], ["Ga", 0.5, 0.3333, 0.1708], ["Ga", 0.6667, 0.6667, 0.1708], ["Ga", 0.8333, 1.0, 0.1708], ["Ga", 0.6667, 0.1667, 0.1708], ["Ga", 0.8333, 0.5, 0.1708], ["Ga", 0.0, 0.8333, 0.1708], ["Ga", 1.0, 0.3333, 0.1708], ["N", 0.0, 0.5, 0.1848], ["N", 0.1667, 0.8333, 0.1848], ["N", 0.0, 0.0, 0.1848], ["N", 0.1667, 0.3333, 0.1848], ["N", 0.3333, 0.6667, 0.1848], ["N", 0.3333, 0.1667, 0.1848], ["N", 0.5, 0.5, 0.1848], ["N", 0.6667, 0.8333, 0.1848], ["N", 0.5, 0.0, 0.1848], ["N", 0.6667, 0.3333, 0.1848], ["N", 0.8333, 0.6667, 0.1848], ["N", 0.8333, 0.1667, 0.1848], ["Ga", 0.0, 0.5, 0.2277], ["Ga", 0.1667, 0.8333, 0.2277], ["Ga", 0.0, 0.0, 0.2277], ["Ga", 0.1667, 0.3333, 0.2277], ["Ga", 0.3333, 0.6667, 0.2277], ["Ga", 0.3333, 0.1667, 0.2277], ["Ga", 0.5, 0.5, 0.2277], ["Ga", 0.6667, 0.8333, 0.2277], ["Ga", 0.5, 0.0, 0.2277], ["Ga", 0.6667, 0.3333, 0.2277], ["Ga", 0.8333, 0.6667, 0.2277], ["Ga", 0.8333, 0.1667, 0.2277], ["N", 0.1667, 0.6667, 0.2417], ["N", 0.3333, 1.0, 0.2417], ["N", 0.1667, 0.1667, 0.2417], ["N", 0.3333, 0.5, 0.2417], ["N", 0.5, 0.8333, 0.2417], ["N", 0.5, 0.3333, 0.2417], ["N", 0.6667, 0.6667, 0.2417], ["N", 0.8333, 1.0, 0.2417], ["N", 0.6667, 0.1667, 0.2417], ["N", 0.8333, 0.5, 0.2417], ["N", 0.0, 0.8333, 0.2417], ["N", 1.0, 0.3333, 0.2417], ["H", 0.3333, 1.0, 0.2641], ["H", 0.1667, 0.1667, 0.2641], ["H", 0.3333, 0.5, 0.2641], ["H", 0.5, 0.8333, 0.2641], ["H", 0.6667, 0.6667, 0.2641], ["H", 0.6667, 0.1667, 0.2641], ["H", 0.8333, 0.5, 0.2641], ["H", 0.0, 0.8333, 0.2641], ["H", 1.0, 0.3333, 0.2641], ["O", 0.468, 0.9782, 0.9586], ["O", 0.8648, 0.4619, 0.9102], ["O", 0.8626, 0.1583, 0.8003], ["Ti", 0.4255, 0.9817, 0.726], ["Ti", 0.7716, 0.5154, 0.9355], ["Ti", 0.208, 0.2191, 0.9358], ["O", 0.2169, 0.4216, 0.8334], ["O", 0.1462, 0.7265, 0.873], ["Ti", 0.6129, 0.8551, 0.7378], ["O", 0.3454, 0.3705, 0.7133], ["N", 0.2962, 0.7735, 0.8225], ["O", 0.5203, 0.1739, 0.7068], ["Ti", 0.1555, 0.6847, 0.6769], ["Ti", 0.7335, 0.7109, 0.8946], ["N", 0.4034, 0.8713, 0.9057], ["O", 0.7089, 0.7662, 0.8593], ["O", 0.1391, 0.5003, 0.7011], ["Ti", 0.9333, 0.0602, 0.816], ["O", 0.1465, 0.8806, 0.7975], ["N", 0.3196, 0.1627, 0.9574], ["O", 0.1217, 0.1379, 0.8055], ["O", 0.5796, 0.7291, 0.914], ["O", 0.0424, 0.0078, 0.752], ["N", 0.2369, 0.9311, 0.7444], ["Ti", 0.293, 0.8352, 0.7834], ["O", 0.3173, 0.463, 0.779], ["O", 0.9189, 0.0892, 0.8555], ["Ti", 0.4639, 0.5526, 0.9331], ["Ti", 0.6567, 0.3273, 0.7272], ["Ti", 0.012, 0.0491, 0.8818], ["O", 0.6013, 0.6958, 0.7574], ["O", 0.9844, 0.1921, 0.7085], ["O", 0.978, 0.8973, 0.7017], ["Ti", 0.8096, 0.4786, 0.8258], ["N", 0.3933, 0.6668, 0.955], ["O", 0.6916, 0.3743, 0.9601], ["Ti", 0.5493, 0.0355, 0.8931], ["Ti", 0.1972, 0.0332, 0.7725], ["Ti", 0.0131, 0.3352, 0.6841], ["N", 0.3199, 0.8473, 0.6979], ["O", 0.508, 0.4939, 0.9639], ["N", 0.1643, 0.3283, 0.9593], ["Ti", 0.7732, 0.2562, 0.7902], ["Zn", 0.2729, 0.6327, 0.7295], ["Ti", 0.8146, 0.8188, 0.6733], ["N", 0.6458, 0.2684, 0.8171], ["O", 0.749, 0.864, 0.7081], ["N", 0.6445, 0.2238, 0.7603], ["O", 0.0179, 0.4778, 0.9599], ["O", 0.862, 0.6817, 0.9602], ["N", 0.307, 0.16, 0.6583], ["N", 0.1617, 0.8595, 0.9559], ["O", 0.833, 0.1921, 0.6576], ["Ti", 0.315, 0.3192, 0.6734], ["Zn", 0.3261, 0.0014, 0.6688], ["O", 0.6921, 0.0272, 0.9132], ["O", 0.7194, 0.5916, 0.807], ["Ti", 0.0102, 0.8541, 0.9371], ["O", 0.6391, 0.812, 0.656], ["O", 0.7716, 0.5823, 0.8646], ["O", 0.8852, 0.7113, 0.7522], ["O", 0.1995, 0.2153, 0.8692], ["Ti", 0.9394, 0.5843, 0.8788], ["Ti", 0.3347, 0.7725, 0.8669], ["O", 0.6839, 0.3297, 0.6554], ["Ti", 0.4859, 0.8266, 0.6778], ["Ti", 0.3059, 0.128, 0.8803], ["Ti", 0.6616, 0.1659, 0.6748], ["Ti", 0.9157, 0.0172, 0.7264], ["O", 0.4637, 0.1471, 0.9007], ["O", 0.301, 0.0203, 0.851], ["O", 0.16, 0.8182, 0.6518], ["O", 0.4663, 0.8893, 0.7569], ["O", 0.5972, 0.987, 0.7065], ["O", 0.8944, 0.4352, 0.854], ["Ti", 0.8287, 0.022, 0.936], ["Ti", 0.8294, 0.748, 0.8341], ["O", 0.0997, 0.4168, 0.8988], ["Zn", 0.2507, 0.5824, 0.8071], ["O", 0.1457, 0.323, 0.6575], ["O", 0.5201, 0.9652, 0.8561], ["O", 0.7103, 0.5034, 0.7064], ["O", 0.3231, 0.2346, 0.7671], ["Ti", 0.2318, 0.4216, 0.8772], ["O", 0.885, 0.4426, 0.7927], ["N", 0.5828, 0.4266, 0.757], ["O", 0.9143, 0.7137, 0.9071], ["O", 0.0016, 0.5064, 0.6559], ["O", 0.4481, 0.4607, 0.6537], ["O", 0.8654, 0.9061, 0.908], ["O", 0.3311, 0.3894, 0.9103], ["O", 0.6875, 0.8954, 0.9613], ["Ti", 0.1233, 0.8279, 0.8385], ["O", 0.2171, 0.6589, 0.7673], ["O", 0.4593, 0.7143, 0.7111], ["O", 0.3965, 0.0652, 0.7906], ["N", 0.963, 0.6734, 0.8303], ["O", 0.8419, 0.8773, 0.806], ["O", 0.8175, 0.6597, 0.6564], ["Ti", 0.5168, 0.2597, 0.7871], ["O", 0.0161, 0.1615, 0.9157], ["Ti", 0.2729, 0.3206, 0.8088], ["Ti", 0.0271, 0.3492, 0.9387], ["Ti", 0.0348, 0.8093, 0.7276], ["O", 0.8704, 0.1852, 0.9583], ["O", 0.8127, 0.3411, 0.7033], ["Ti", 0.7111, 0.6232, 0.7677], ["Zn", 0.4851, 0.0824, 0.8306], ["O", 0.7803, 0.998, 0.7518], ["O", 0.4268, 0.3231, 0.8189], ["O", 0.3313, 0.6933, 0.6547], ["O", 0.634, 0.537, 0.9152], ["O", 0.981, 0.9855, 0.9596], ["O", 0.0095, 0.906, 0.8539], ["Ti", 0.404, 0.41, 0.7501], ["Ti", 0.3222, 0.0109, 0.9384], ["N", 0.0083, 0.6633, 0.702], ["Ti", 0.5072, 0.8343, 0.9374], ["Ti", 0.839, 0.516, 0.6824], ["O", 0.3425, 0.6153, 0.8731], ["N", 0.5165, 0.0136, 0.6548], ["O", 0.9255, 0.9544, 0.6508], ["N", 0.1736, 0.0223, 0.9093]]}, "structure_after_r2scan": {"lattice_angstrom": [[9.567, 5.524, 0.0], [-9.567, 5.524, 0.0], [0.0, 0.0, 45.629]], "sites_fractional": [["Ga", 0.9964, 0.4982, 0.6148], ["Ga", 0.1622, 0.8302, 0.6121], ["Ga", 0.9928, 0.9974, 0.6134], ["Ga", 0.1602, 0.3313, 0.6154], ["Ga", 0.3301, 0.6663, 0.6145], ["Ga", 0.3283, 0.1645, 0.6171], ["Ga", 0.4934, 0.4949, 0.6152], ["Ga", 0.6603, 0.8313, 0.615], ["Ga", 0.4988, 0.9999, 0.614], ["Ga", 0.663, 0.331, 0.6151], ["Ga", 0.8295, 0.6646, 0.6148], ["Ga", 0.8295, 0.1664, 0.6161], ["N", 0.1625, 0.6624, 0.6], ["N", 0.3303, 0.9998, 0.6007], ["N", 0.161, 0.1651, 0.6013], ["N", 0.3272, 0.4979, 0.6012], ["N", 0.4962, 0.8314, 0.6003], ["N", 0.4965, 0.3299, 0.6012], ["N", 0.6616, 0.6636, 0.6016], ["N", 0.8256, 0.9998, 0.6007], ["N", 0.6661, 0.1673, 0.6003], ["N", 0.8304, 0.4993, 0.6012], ["N", 0.9947, 0.831, 0.6003], ["N", 0.9956, 0.3316, 0.6014], ["Ga", 0.1664, 0.6656, 0.5576], ["Ga", 0.3337, 0.0011, 0.5581], ["Ga", 0.1666, 0.1668, 0.5584], ["Ga", 0.3324, 0.4997, 0.5583], ["Ga", 0.4997, 0.8332, 0.5579], ["Ga", 0.4996, 0.3325, 0.5585], ["Ga", 0.6658, 0.6662, 0.5584], ["Ga", 0.8318, 0.0004, 0.5581], ["Ga", 0.6672, 0.167, 0.558], ["Ga", 0.8329, 0.4998, 0.5582], ["Ga", 0.999, 0.8329, 0.5576], ["Ga", 0.9994, 0.3328, 0.5583], ["N", 0.0, 0.5, 0.544], ["N", 0.1667, 0.8333, 0.544], ["N", 0.0, 0.0, 0.544], ["N", 0.1667, 0.3333, 0.544], ["N", 0.3333, 0.6667, 0.544], ["N", 0.3333, 0.1667, 0.544], ["N", 0.5, 0.5, 0.544], ["N", 0.6667, 0.8333, 0.544], ["N", 0.5, 0.0, 0.544], ["N", 0.6667, 0.3333, 0.544], ["N", 0.8333, 0.6667, 0.544], ["N", 0.8333, 0.1667, 0.544], ["Ga", 0.0, 0.5, 0.5011], ["Ga", 0.1667, 0.8333, 0.5011], ["Ga", 0.0, 0.0, 0.5011], ["Ga", 0.1667, 0.3333, 0.5011], ["Ga", 0.3333, 0.6667, 0.5011], ["Ga", 0.3333, 0.1667, 0.5011], ["Ga", 0.5, 0.5, 0.5011], ["Ga", 0.6667, 0.8333, 0.5011], ["Ga", 0.5, 0.0, 0.5011], ["Ga", 0.6667, 0.3333, 0.5011], ["Ga", 0.8333, 0.6667, 0.5011], ["Ga", 0.8333, 0.1667, 0.5011], ["N", 0.1667, 0.6667, 0.487], ["N", 0.3333, 1.0, 0.487], ["N", 0.1667, 0.1667, 0.487], ["N", 0.3333, 0.5, 0.487], ["N", 0.5, 0.8333, 0.487], ["N", 0.5, 0.3333, 0.487], ["N", 0.6667, 0.6667, 0.487], ["N", 0.8333, 1.0, 0.487], ["N", 0.6667, 0.1667, 0.487], ["N", 0.8333, 0.5, 0.487], ["N", 0.0, 0.8333, 0.487], ["N", 1.0, 0.3333, 0.487], ["Ga", 0.1667, 0.6667, 0.4442], ["Ga", 0.3333, 1.0, 0.4442], ["Ga", 0.1667, 0.1667, 0.4442], ["Ga", 0.3333, 0.5, 0.4442], ["Ga", 0.5, 0.8333, 0.4442], ["Ga", 0.5, 0.3333, 0.4442], ["Ga", 0.6667, 0.6667, 0.4442], ["Ga", 0.8333, 1.0, 0.4442], ["Ga", 0.6667, 0.1667, 0.4442], ["Ga", 0.8333, 0.5, 0.4442], ["Ga", 0.0, 0.8333, 0.4442], ["Ga", 1.0, 0.3333, 0.4442], ["N", 0.0, 0.5, 0.4301], ["N", 0.1667, 0.8333, 0.4301], ["N", 0.0, 0.0, 0.4301], ["N", 0.1667, 0.3333, 0.4301], ["N", 0.3333, 0.6667, 0.4301], ["N", 0.3333, 0.1667, 0.4301], ["N", 0.5, 0.5, 0.4301], ["N", 0.6667, 0.8333, 0.4301], ["N", 0.5, 0.0, 0.4301], ["N", 0.6667, 0.3333, 0.4301], ["N", 0.8333, 0.6667, 0.4301], ["N", 0.8333, 0.1667, 0.4301], ["Ga", 0.0, 0.5, 0.3872], ["Ga", 0.1667, 0.8333, 0.3872], ["Ga", 0.0, 0.0, 0.3872], ["Ga", 0.1667, 0.3333, 0.3872], ["Ga", 0.3333, 0.6667, 0.3872], ["Ga", 0.3333, 0.1667, 0.3872], ["Ga", 0.5, 0.5, 0.3872], ["Ga", 0.6667, 0.8333, 0.3872], ["Ga", 0.5, 0.0, 0.3872], ["Ga", 0.6667, 0.3333, 0.3872], ["Ga", 0.8333, 0.6667, 0.3872], ["Ga", 0.8333, 0.1667, 0.3872], ["N", 0.1667, 0.6667, 0.3732], ["N", 0.3333, 1.0, 0.3732], ["N", 0.1667, 0.1667, 0.3732], ["N", 0.3333, 0.5, 0.3732], ["N", 0.5, 0.8333, 0.3732], ["N", 0.5, 0.3333, 0.3732], ["N", 0.6667, 0.6667, 0.3732], ["N", 0.8333, 1.0, 0.3732], ["N", 0.6667, 0.1667, 0.3732], ["N", 0.8333, 0.5, 0.3732], ["N", 0.0, 0.8333, 0.3732], ["N", 1.0, 0.3333, 0.3732], ["H", 0.3333, 1.0, 0.3508], ["H", 0.1667, 0.1667, 0.3508], ["H", 0.3333, 0.5, 0.3508], ["H", 0.5, 0.8333, 0.3508], ["H", 0.6667, 0.6667, 0.3508], ["H", 0.6667, 0.1667, 0.3508], ["H", 0.8333, 0.5, 0.3508], ["H", 0.0, 0.8333, 0.3508], ["H", 1.0, 0.3333, 0.3508], ["Ga", 0.0065, 0.5016, 0.0002], ["Ga", 0.1706, 0.836, 0.9982], ["Ga", 0.0041, 0.0014, 0.0008], ["Ga", 0.1702, 0.3347, 0.0009], ["Ga", 0.3423, 0.6641, 0.9964], ["Ga", 0.3367, 0.1701, 0.9997], ["Ga", 0.5035, 0.5001, 0.0035], ["Ga", 0.6731, 0.8405, 0.0012], ["Ga", 0.5, 0.9992, 0.9992], ["Ga", 0.6716, 0.3381, 0.0001], ["Ga", 0.8399, 0.6699, 0.0013], ["Ga", 0.8401, 0.1714, 0.9998], ["N", 0.1761, 0.6704, 0.0118], ["N", 0.3361, 0.002, 0.0138], ["N", 0.1696, 0.1676, 0.0145], ["N", 0.3357, 0.5008, 0.0148], ["N", 0.5026, 0.8342, 0.0136], ["N", 0.504, 0.3323, 0.0151], ["N", 0.6727, 0.6722, 0.014], ["N", 0.8399, 0.0057, 0.0146], ["N", 0.6697, 0.1674, 0.0123], ["N", 0.8405, 0.5032, 0.0145], ["N", 0.0057, 0.8361, 0.0146], ["N", 0.0035, 0.3349, 0.015], ["Ga", 0.1688, 0.6678, 0.0556], ["Ga", 0.3334, 0.0001, 0.0564], ["Ga", 0.1672, 0.1669, 0.057], ["Ga", 0.3328, 0.5007, 0.0571], ["Ga", 0.4993, 0.833, 0.0564], ["Ga", 0.5001, 0.3321, 0.0573], ["Ga", 0.668, 0.6681, 0.0571], ["Ga", 0.8346, 0.0013, 0.0571], ["Ga", 0.6668, 0.1664, 0.0561], ["Ga", 0.8345, 0.5003, 0.057], ["Ga", 0.0014, 0.834, 0.057], ["Ga", 0.0003, 0.3334, 0.0572], ["N", 0.0, 0.5, 0.0709], ["N", 0.1667, 0.8333, 0.0709], ["N", 0.0, 0.0, 0.0709], ["N", 0.1667, 0.3333, 0.0709], ["N", 0.3333, 0.6667, 0.0709], ["N", 0.3333, 0.1667, 0.0709], ["N", 0.5, 0.5, 0.0709], ["N", 0.6667, 0.8333, 0.0709], ["N", 0.5, 0.0, 0.0709], ["N", 0.6667, 0.3333, 0.0709], ["N", 0.8333, 0.6667, 0.0709], ["N", 0.8333, 0.1667, 0.0709], ["Ga", 0.0, 0.5, 0.1138], ["Ga", 0.1667, 0.8333, 0.1138], ["Ga", 0.0, 0.0, 0.1138], ["Ga", 0.1667, 0.3333, 0.1138], ["Ga", 0.3333, 0.6667, 0.1138], ["Ga", 0.3333, 0.1667, 0.1138], ["Ga", 0.5, 0.5, 0.1138], ["Ga", 0.6667, 0.8333, 0.1138], ["Ga", 0.5, 0.0, 0.1138], ["Ga", 0.6667, 0.3333, 0.1138], ["Ga", 0.8333, 0.6667, 0.1138], ["Ga", 0.8333, 0.1667, 0.1138], ["N", 0.1667, 0.6667, 0.1279], ["N", 0.3333, 1.0, 0.1279], ["N", 0.1667, 0.1667, 0.1279], ["N", 0.3333, 0.5, 0.1279], ["N", 0.5, 0.8333, 0.1279], ["N", 0.5, 0.3333, 0.1279], ["N", 0.6667, 0.6667, 0.1279], ["N", 0.8333, 1.0, 0.1279], ["N", 0.6667, 0.1667, 0.1279], ["N", 0.8333, 0.5, 0.1279], ["N", 0.0, 0.8333, 0.1279], ["N", 1.0, 0.3333, 0.1279], ["Ga", 0.1667, 0.6667, 0.1708], ["Ga", 0.3333, 1.0, 0.1708], ["Ga", 0.1667, 0.1667, 0.1708], ["Ga", 0.3333, 0.5, 0.1708], ["Ga", 0.5, 0.8333, 0.1708], ["Ga", 0.5, 0.3333, 0.1708], ["Ga", 0.6667, 0.6667, 0.1708], ["Ga", 0.8333, 1.0, 0.1708], ["Ga", 0.6667, 0.1667, 0.1708], ["Ga", 0.8333, 0.5, 0.1708], ["Ga", 0.0, 0.8333, 0.1708], ["Ga", 1.0, 0.3333, 0.1708], ["N", 0.0, 0.5, 0.1848], ["N", 0.1667, 0.8333, 0.1848], ["N", 0.0, 0.0, 0.1848], ["N", 0.1667, 0.3333, 0.1848], ["N", 0.3333, 0.6667, 0.1848], ["N", 0.3333, 0.1667, 0.1848], ["N", 0.5, 0.5, 0.1848], ["N", 0.6667, 0.8333, 0.1848], ["N", 0.5, 0.0, 0.1848], ["N", 0.6667, 0.3333, 0.1848], ["N", 0.8333, 0.6667, 0.1848], ["N", 0.8333, 0.1667, 0.1848], ["Ga", 0.0, 0.5, 0.2277], ["Ga", 0.1667, 0.8333, 0.2277], ["Ga", 0.0, 0.0, 0.2277], ["Ga", 0.1667, 0.3333, 0.2277], ["Ga", 0.3333, 0.6667, 0.2277], ["Ga", 0.3333, 0.1667, 0.2277], ["Ga", 0.5, 0.5, 0.2277], ["Ga", 0.6667, 0.8333, 0.2277], ["Ga", 0.5, 0.0, 0.2277], ["Ga", 0.6667, 0.3333, 0.2277], ["Ga", 0.8333, 0.6667, 0.2277], ["Ga", 0.8333, 0.1667, 0.2277], ["N", 0.1667, 0.6667, 0.2417], ["N", 0.3333, 1.0, 0.2417], ["N", 0.1667, 0.1667, 0.2417], ["N", 0.3333, 0.5, 0.2417], ["N", 0.5, 0.8333, 0.2417], ["N", 0.5, 0.3333, 0.2417], ["N", 0.6667, 0.6667, 0.2417], ["N", 0.8333, 1.0, 0.2417], ["N", 0.6667, 0.1667, 0.2417], ["N", 0.8333, 0.5, 0.2417], ["N", 0.0, 0.8333, 0.2417], ["N", 1.0, 0.3333, 0.2417], ["H", 0.3333, 1.0, 0.2641], ["H", 0.1667, 0.1667, 0.2641], ["H", 0.3333, 0.5, 0.2641], ["H", 0.5, 0.8333, 0.2641], ["H", 0.6667, 0.6667, 0.2641], ["H", 0.6667, 0.1667, 0.2641], ["H", 0.8333, 0.5, 0.2641], ["H", 0.0, 0.8333, 0.2641], ["H", 1.0, 0.3333, 0.2641], ["O", 0.4682, 0.9739, 0.9585], ["O", 0.8719, 0.4591, 0.9116], ["O", 0.8577, 0.1461, 0.8008], ["Ti", 0.4242, 0.9751, 0.7263], ["Ti", 0.7773, 0.5146, 0.9362], ["Ti", 0.202, 0.2118, 0.9367], ["O", 0.217, 0.4137, 0.8337], ["O", 0.1497, 0.7175, 0.8735], ["Ti", 0.6162, 0.8525, 0.7383], ["O", 0.3383, 0.3566, 0.7129], ["N", 0.2985, 0.7647, 0.823], ["O", 0.5229, 0.1698, 0.7071], ["Ti", 0.1579, 0.6807, 0.6767], ["Ti", 0.7372, 0.7045, 0.8949], ["N", 0.4078, 0.8577, 0.9058], ["O", 0.7089, 0.7579, 0.8598], ["O", 0.1386, 0.4937, 0.7013], ["Ti", 0.9331, 0.0517, 0.8158], ["O", 0.1499, 0.8703, 0.7978], ["N", 0.3181, 0.1592, 0.9579], ["O", 0.1217, 0.1297, 0.806], ["O", 0.5834, 0.7236, 0.9152], ["O", 0.0402, 0.9977, 0.7523], ["N", 0.2346, 0.9235, 0.7439], ["Ti", 0.2938, 0.8257, 0.784], ["O", 0.3161, 0.4508, 0.7789], ["O", 0.9189, 0.0795, 0.8554], ["Ti", 0.4648, 0.545, 0.9331], ["Ti", 0.6606, 0.3238, 0.7266], ["Ti", 0.0119, 0.0395, 0.8815], ["O", 0.6086, 0.701, 0.7595], ["O", 0.9858, 0.1872, 0.7084], ["O", 0.9739, 0.8884, 0.702], ["Ti", 0.8113, 0.4699, 0.8264], ["N", 0.3943, 0.6602, 0.9558], ["O", 0.6961, 0.3738, 0.9608], ["Ti", 0.5473, 0.0235, 0.893], ["Ti", 0.197, 0.0227, 0.7725], ["Ti", 0.0111, 0.33, 0.6842], ["N", 0.3201, 0.8371, 0.6987], ["O", 0.505, 0.4843, 0.9642], ["N", 0.1625, 0.3253, 0.9594], ["Ti", 0.7734, 0.2488, 0.7908], ["Zn", 0.2746, 0.6256, 0.7291], ["Ti", 0.814, 0.8164, 0.6732], ["N", 0.647, 0.2619, 0.8177], ["O", 0.7487, 0.86, 0.7085], ["N", 0.6475, 0.2242, 0.7608], ["O", 0.0199, 0.4778, 0.9604], ["O", 0.8634, 0.6805, 0.9609], ["N", 0.306, 0.1553, 0.6585], ["N", 0.1632, 0.8561, 0.9563], ["O", 0.8317, 0.1881, 0.6575], ["Ti", 0.312, 0.3141, 0.6729], ["Zn", 0.3247, 0.9961, 0.6691], ["O", 0.6963, 0.0255, 0.913], ["O", 0.7224, 0.5824, 0.8078], ["Ti", 0.0132, 0.8515, 0.9374], ["O", 0.6405, 0.8106, 0.6561], ["O", 0.7753, 0.5781, 0.8659], ["O", 0.8816, 0.6988, 0.7523], ["O", 0.1984, 0.2066, 0.8702], ["Ti", 0.9425, 0.5783, 0.8796], ["Ti", 0.3372, 0.7612, 0.8671], ["O", 0.6841, 0.3265, 0.6555], ["Ti", 0.4873, 0.8214, 0.6785], ["Ti", 0.3068, 0.1203, 0.8812], ["Ti", 0.6605, 0.1616, 0.6744], ["Ti", 0.9174, 0.0124, 0.7262], ["O", 0.4594, 0.1327, 0.9026], ["O", 0.3013, 0.0126, 0.8518], ["O", 0.1602, 0.8144, 0.6521], ["O", 0.4678, 0.8865, 0.757], ["O", 0.5952, 0.9803, 0.7066], ["O", 0.8918, 0.4263, 0.8557], ["Ti", 0.8311, 0.0206, 0.9355], ["Ti", 0.8307, 0.7402, 0.8344], ["O", 0.1019, 0.4115, 0.8994], ["Zn", 0.2497, 0.5727, 0.8065], ["O", 0.1436, 0.3182, 0.6573], ["O", 0.5176, 0.9561, 0.8559], ["O", 0.7107, 0.4969, 0.7065], ["O", 0.3242, 0.222, 0.7671], ["Ti", 0.232, 0.4121, 0.8775], ["O", 0.8907, 0.4335, 0.7944], ["N", 0.5801, 0.4219, 0.7574], ["O", 0.9169, 0.7081, 0.9079], ["O", 0.0014, 0.5028, 0.656], ["O", 0.4469, 0.4573, 0.6539], ["O", 0.8675, 0.9005, 0.9086], ["O", 0.3308, 0.3819, 0.9111], ["O", 0.6906, 0.8932, 0.9615], ["Ti", 0.1273, 0.8182, 0.8388], ["O", 0.2221, 0.651, 0.7674], ["O", 0.463, 0.7093, 0.7115], ["O", 0.3978, 0.0566, 0.7907], ["N", 0.9652, 0.6657, 0.8311], ["O", 0.8428, 0.8681, 0.8066], ["O", 0.8176, 0.6573, 0.6565], ["Ti", 0.5184, 0.2531, 0.7866], ["O", 0.0147, 0.1551, 0.9157], ["Ti", 0.2724, 0.3122, 0.8091], ["Ti", 0.0251, 0.3488, 0.9387], ["Ti", 0.0309, 0.8007, 0.7277], ["O", 0.8718, 0.184, 0.9584], ["O", 0.8151, 0.3364, 0.7034], ["Ti", 0.7089, 0.6168, 0.7685], ["Zn", 0.4845, 0.0744, 0.8303], ["O", 0.7834, 0.9988, 0.7515], ["O", 0.4247, 0.313, 0.8194], ["O", 0.3307, 0.6883, 0.655], ["O", 0.6378, 0.532, 0.916], ["O", 0.9892, 0.9892, 0.9596], ["O", 0.0104, 0.8966, 0.8546], ["Ti", 0.3982, 0.3944, 0.7498], ["Ti", 0.3249, 0.0112, 0.9391], ["N", 0.0079, 0.6559, 0.702], ["Ti", 0.51, 0.8256, 0.9381], ["Ti", 0.8404, 0.5139, 0.6819], ["O", 0.3467, 0.6049, 0.8739], ["N", 0.5144, 0.0094, 0.6552], ["O", 0.9279, 0.9536, 0.6513], ["N", 0.173, 0.0116, 0.9096]]}, "definitions": "The barrier for holes is the channel's valence edge less the insulator's, and that for electrons is the insulator's conduction edge less the channel's. By our own rule, the glass's valence edge passes over one filled level for every 20 anions, which in oxides usually puts it 0.2 to 0.7 eV under the highest, and with nitrogen can put it further. Its conduction edge passes over up to as many empty levels that are spread over fewer than ten atoms.", "run_times": ["r²SCAN and HSE06 on the channel's crystal (4 atoms): 11 s on 16 vCPUs (Intel Xeon).", "melt, quench and vibrations of the glass with PET-MAD, 6 runs (109 atoms): 2,944 to 3,206 s each on 4 vCPUs (AMD EPYC).", "r²SCAN relaxation of the glass in the DFT code, 6 runs (109 atoms): 180 to 364 s each on 16 vCPUs (AMD EPYC).", "levels of the glass in the DFT code, once with HSE06 and twice with dielectric-dependent PBE0, 6 runs (109 atoms): 330 to 1,039 s each on 16 vCPUs (AMD EPYC, Intel Xeon).", "melt and quench of the insulator on the channel with PET-MAD, 10 runs (291 atoms): 1,472 to 1,752 s each on 16 vCPUs (AMD EPYC).", "r²SCAN relaxation of the stack in the DFT code, 10 runs (381 atoms): 394 to 645 s each on 16 vCPUs (AMD EPYC, Intel Xeon)."]}